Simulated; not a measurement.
{"formula": "CuTi2(PO4)3", "space_group": "R-3c", "property": "electric field gradients and quadrupole couplings", "method": {"name": "r²SCAN", "program": "dft", "known_error": "In our tests on 74 crystals, 83 quadrupole couplings of various elements lay typically 10% from the measured ones, and within 25% four times in five, though small ones can be far off."}, "notes": ["The gradients are for atoms at rest. Vzz is the tensor's principal value of largest size. A coupling is the size of eQVzz/h, for the isotope's tabulated quadrupole moment Q (Stone, IAEA, INDC(NDS)-0833, 2021). A site's number counts its element's sites in the structure's order.", "The remaining notes are on the crystal's structure and ground state.", "r²SCAN binds monovalent Cu in oxides too weakly against divalent Cu and the metal, by about 0.1 eV for each Cu atom in our test against measurement. So it makes Cu₂O unstable against CuO and Cu, though the real one is stable.", "r²SCAN puts Cu's and Ag's filled d levels too high, so such a compound's gap is typically 0.8 to 1.5 eV too narrow, and can close."], "values": {"sites": {"Cu": {"Vzz_1e21_V_per_m2": 3.47, "asymmetry": 0.0, "Vzz_axis": "along c", "isotope": "63Cu", "quadrupole_coupling_size_MHz": 18.5, "highest_NQR_line_MHz": 9.24}, "Ti": {"Vzz_1e21_V_per_m2": 0.102, "asymmetry": 0.0, "isotope": "49Ti", "quadrupole_coupling_size_MHz": 0.607, "highest_NQR_line_MHz": 0.13}, "P": {"Vzz_1e21_V_per_m2": 0.68, "asymmetry": 0.52}, "O1": {"Vzz_1e21_V_per_m2": 9.64, "asymmetry": 0.05, "isotope": "17O", "quadrupole_coupling_size_MHz": 5.97, "highest_NQR_line_MHz": 1.79}, "O2": {"Vzz_1e21_V_per_m2": 9.41, "asymmetry": 0.46, "isotope": "17O", "quadrupole_coupling_size_MHz": 5.83, "highest_NQR_line_MHz": 1.68}}}, "structure": {"cell": {"a": 8.572, "c": 20.879}, "sites": [["Cu", "6b", 0, 0, 0], ["Ti", "12c", 0, 0, 0.1407], ["P", "18e", 0.2891, 0, 0.25], ["O", "36f", 0.0026, 0.1885, 0.19], ["O", "36f", 0.024, 0.1892, 0.9194]], "relaxed_in": "r²SCAN", "starting_structure": "a calculated one from the Materials Project"}, "ground_state": {"method": "r²SCAN", "program": "dft", "energy_above_hull_meV_per_atom": 13, "magnetic_order": "none"}, "notes_on_the_results": {"notes": ["By Löwdin's projections, Cu's d orbitals hold 9.81 electrons, and dxy + dx²−y² − (dxz + dyz)/2 − dz² is +0.13, with z along the axis of Vzz. These counts move charge from anions to cations, so they compare only between sites with like neighbours, and to about 0.03 electron. A positive imbalance makes Vzz more positive, but uneven p orbitals, which aren't counted, often outweigh it."]}, "run_times": {"this_property": ["r²SCAN single point with electric field gradients (36 atoms, 108 k-points): 12 s on 16 vCPUs (AMD EPYC).", "r²SCAN single point (36 atoms, 108 k-points): 22 s on 16 vCPUs (AMD EPYC).", "Together these used 9.1 vCPU-minutes."]}}